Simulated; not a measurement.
{"material": "amorphous SiO₂/largely crystalline HfO₂ with an oxide layer of 50% Nb and 50% W", "family": "dipole layers between amorphous silica and largely crystalline hafnia", "design": {"dopant": "W", "codopant": "Nb", "share": 50}, "added_cations_1e14_per_cm2": {"Nb": 3.63, "W": 3.63}, "method": "Learned potentials made this structure. NEP89 quenched the two films, and PET-MAD relaxed them, and then, with every mass set to 25 u, melted the middle of the stack at 5000 K, held it at 3200 K for 4.5 ps, cooled it to 1400 K in 9 ps and then to 100 K, and relaxed it. r²SCAN at 500 eV (PAW, Γ point, dipole correction) then relaxed it for up to 12 steps, towards 0.12 eV/Å. Atoms tagged 0 stayed where the potentials put them, and those tagged 2 moved as one body. The undoped stacks' and crystalline oxides' values were calculated beforehand in the DFT code, with the same PAW files. A threshold shift is the vacuum step of a blank, which is the same stack with a layer of HfO₂, less this stack's.", "check_against_measurements": "This method missed its check: for six elements, differences between mean shifts were 0.32 V off, where 0.25 was allowed and predicting no change gives 0.44. That supports a large change's direction, and not its size. The other quantities are unchecked. No measured shift was compared for Nb. No measured shift was compared for W.", "limits": "There is no silicon channel, gate metal or fixed charge, and the layer was put at the interface by hand. The potentials have no explicit long-range electrostatics. PET-MAD's energies favour large dipoles more than r²SCAN's do, so it probably exaggerates differences between layers. The slab's free faces can set its gap. The melt's height is fixed by an assumed volume for each oxide, which the added thickness mostly repeats.", "note": "This is one small glass. Its step scatters from glass to glass by 0.6 to 1.2 V, depending on the layer, so only the mean of many is a prediction. A state's shares are as the DFT code divides it among the atoms, and another division would give other shares.", "zero_of_the_shifts": "The blank only adds HfO₂ to HfO₂, which should shift nothing, yet its vacuum step lies 0.26 ± 0.05 V from that of the stack with no layer, for an unknown cause. So the zero of these shifts is unsure by about that much, and those from the blank were mostly more negative than the measured ones. This layer's mean shift is negative from the blank and positive from the stack with no layer, so the calculation doesn't show which way it moves a threshold.", "threshold_shift_of_all_cells_V": {"mean": -0.251, "standard_error": 0.067, "cells": 125, "mean_from_the_stack_with_no_layer": 0.015}, "r2SCAN": {"vacuum_step_hafnia_less_silica_eV": -1.483, "slab_gap_eV": 3.049, "highest_filled_state_shares": {"O": 0.95, "Si": 0.0, "Hf": 0.04, "Nb": 0.0, "W": 0.0}, "lowest_empty_state_shares": {"O": 0.35, "Si": 0.0, "Hf": 0.03, "Nb": 0.17, "W": 0.45}, "threshold_shift_V": -0.212, "largest_force_left_eV_per_angstrom": 0.106, "dopants": {"Nb": {"effective_coordination_number": 5.34, "oxygen_bond_angstrom": 1.96, "share_of_its_oxygens_on_Si": 0.18, "share_of_its_oxygens_on_Hf": 0.55}, "W": {"effective_coordination_number": 4.7, "oxygen_bond_angstrom": 1.85, "share_of_its_oxygens_on_Si": 0.11, "share_of_its_oxygens_on_Hf": 0.47}}, "Si_O_Si_bridges": 44, "oxygens_on_one_Si": 8, "O_O_bonds": 0}, "structure_from_the_learned_potentials": {"cell_angstrom": [10.5, 10.5, 30.0], "elements": "O O O O O Si Si O O O O O O O Si O O Si O O O Si Si Si Si O O Si O O O Si O Si O O O O O O O Si O O O Si O Si O O Si Si O O Si O Si O O Si Si O O O Si O Si O O Si O Si O O O O Hf Hf O Hf Hf O O O O O O O O Hf O O Hf Hf O Hf O Hf Hf O O O Hf O Hf Hf O Hf O Hf O O O O Hf O Hf Hf O Hf O Hf O Hf O O O O O O O O O O O O O O O Hf Hf Hf O O O O O O O O Nb O O O Nb O O W W O O Nb O W O O O O Nb O W O O O", "tags": "000100001100000111100001011101001111100100100110101111101101001110011110211212212211111222212122211111211222112122121222111211122212112221212112111111111111111111111111111111", "positions_angstrom": [[8.595, 2.858, 5.21], [7.49, 2.323, 7.521], [4.572, 2.184, 7.805], [4.882, 6.519, 11.694], [8.938, 7.068, 8.462], [7.246, 3.088, 6.112], [4.482, 1.883, 6.216], [7.182, 4.684, 6.394], [7.632, 3.488, 11.746], [4.781, 0.238, 9.47], [0.291, 10.341, 7.875], [3.583, 8.041, 5.759], [9.866, 8.601, 6.169], [5.073, 6.066, 6.323], [10.054, 2.414, 5.813], [10.281, 4.172, 11.508], [2.51, 5.026, 12.042], [4.523, 1.83, 9.37], [3.056, 2.086, 10.128], [5.875, 2.416, 5.532], [7.478, 7.368, 6.36], [3.532, 6.531, 6.363], [8.811, 2.454, 8.443], [5.495, 7.936, 11.134], [6.568, 6.095, 6.897], [8.796, 3.726, 9.381], [2.404, 10.093, 10.379], [1.434, 0.461, 13.685], [2.935, 6.519, 7.883], [3.653, 4.958, 9.764], [10.207, 0.818, 5.475], [3.209, 9.513, 6.346], [4.955, 4.011, 12.01], [0.078, 6.535, 14.23], [0.456, 1.245, 10.963], [2.423, 1.161, 12.586], [8.899, 1.121, 9.322], [2.65, 5.409, 5.549], [6.499, 6.269, 8.518], [5.757, 2.577, 10.08], [4.184, 0.282, 5.971], [2.167, 3.931, 6.09], [1.168, 5.676, 9.896], [8.343, 9.506, 7.988], [10.048, 2.59, 7.423], [7.71, 6.738, 9.521], [5.997, 1.562, 12.504], [9.527, 10.202, 8.885], [8.304, 5.795, 10.684], [0.786, 3.398, 5.387], [4.007, 5.154, 11.354], [2.094, 1.075, 10.991], [9.849, 9.499, 10.316], [4.314, 8.299, 10.087], [0.982, 5.301, 11.517], [2.064, 4.099, 7.724], [3.64, 9.594, 9.452], [2.301, 9.925, 14.593], [1.741, 9.798, 5.751], [8.773, 4.263, 10.893], [8.673, 8.107, 7.193], [3.147, 9.31, 7.949], [0.387, 6.314, 12.65], [5.819, 9.144, 12.209], [9.982, 0.032, 11.586], [3.262, 2.797, 5.685], [2.335, 5.307, 8.795], [6.941, 7.87, 10.386], [8.461, 0.26, 12.177], [6.098, 2.924, 11.636], [10.142, 5.354, 15.262], [0.245, 10.005, 6.285], [4.097, 2.729, 24.723], [0.005, 2.802, 20.942], [10.168, 5.089, 18.722], [1.655, 2.728, 24.783], [1.594, 2.434, 19.545], [2.805, 4.478, 24.358], [9.305, 7.977, 22.769], [6.372, 6.236, 19.352], [0.216, 6.227, 23.259], [9.346, 9.733, 24.719], [5.336, 6.25, 21.138], [5.776, 2.475, 17.196], [0.14, 5.889, 21.139], [10.393, 9.837, 21.128], [3.699, 4.156, 16.61], [9.345, 2.732, 24.722], [6.904, 2.73, 24.776], [2.804, 0.978, 24.357], [6.584, 0.98, 22.958], [3.521, 8.437, 16.179], [8.051, 4.479, 24.35], [0.216, 1.176, 16.627], [1.655, 9.726, 24.782], [0.218, 2.729, 23.253], [9.307, 0.986, 22.765], [9.022, 5.088, 16.908], [0.822, 9.623, 19.261], [4.8, 7.342, 18.878], [4.235, 0.269, 17.283], [7.053, 8.28, 19.493], [2.804, 7.976, 24.359], [2.189, 8.197, 19.755], [9.171, 1.113, 20.56], [5.466, 6.23, 23.249], [6.58, 4.48, 22.959], [8.051, 7.979, 24.351], [10.334, 7.734, 19.454], [3.773, 4.356, 20.671], [4.057, 0.98, 22.771], [7.514, 4.109, 15.912], [6.904, 6.23, 24.775], [4.097, 9.732, 24.728], [8.788, 8.287, 20.672], [4.056, 7.984, 22.772], [4.005, 7.847, 20.59], [8.054, 0.98, 24.349], [1.333, 0.979, 22.967], [0.22, 9.727, 23.252], [7.961, 2.782, 20.612], [9.102, 4.557, 20.439], [2.762, 6.162, 20.937], [5.467, 2.729, 23.25], [3.544, 1.654, 15.375], [10.393, 7.948, 16.651], [9.431, 7.67, 14.356], [1.331, 4.48, 22.972], [1.657, 6.227, 24.79], [4.1, 6.23, 24.726], [4.765, 9.65, 21.139], [6.905, 9.73, 24.777], [0.06, 1.161, 18.929], [5.219, 4.548, 19.235], [9.302, 4.486, 22.766], [4.053, 4.484, 22.769], [9.346, 6.229, 24.73], [1.461, 9.758, 17.264], [1.332, 7.974, 22.97], [4.083, 1.0, 20.67], [5.466, 9.731, 23.253], [6.35, 2.822, 19.281], [5.307, 2.719, 21.101], [6.582, 7.981, 22.96], [7.533, 9.224, 14.443], [1.522, 7.135, 14.841], [7.829, 1.423, 18.344], [7.668, 4.514, 18.725], [9.466, 2.742, 16.72], [7.743, 10.184, 20.876], [1.266, 6.278, 19.664], [0.353, 10.041, 12.866], [6.986, 9.493, 17.152], [8.076, 6.884, 16.851], [7.565, 2.324, 16.309], [0.728, 1.442, 14.744], [1.889, 2.199, 17.417], [3.774, 2.514, 17.007], [1.69, 7.929, 16.492], [9.371, 10.248, 16.211], [5.264, 10.216, 14.608], [8.59, 8.547, 15.865], [2.302, 0.422, 19.926], [3.88, 10.202, 15.649], [2.076, 4.447, 19.394], [1.915, 6.65, 17.674], [7.381, 1.396, 14.797], [5.768, 0.666, 19.373], [6.843, 10.458, 13.18], [2.747, 2.659, 21.191], [7.182, 10.071, 18.813], [9.07, 9.749, 18.939], [8.057, 6.299, 20.658], [3.854, 2.414, 18.96]]}, "structure_after_r2SCAN": {"cell_angstrom": [10.5, 10.5, 30.0], "elements": "O O O O O Si Si O O O O O O O Si O O Si O O O Si Si Si Si O O Si O O O Si O Si O O O O O O O Si O O O Si O Si O O Si Si O O Si O Si O O Si Si O O O Si O Si O O Si O Si O O O O Hf Hf O Hf Hf O O O O O O O O Hf O O Hf Hf O Hf O Hf Hf O O O Hf O Hf Hf O Hf O Hf O O O O Hf O Hf Hf O Hf O Hf O Hf O O O O O O O O O O O O O O O Hf Hf Hf O O O O O O O O Nb O O O Nb O O W W O O Nb O W O O O O Nb O W O O O", "tags": "000100001100000111100001011101001111100100100110101111101101001110011110211212212211111222212122211111211222112122121222111211122212112221212112111111111111111111111111111111", "positions_angstrom": [[8.595, 2.858, 5.21], [7.49, 2.323, 7.521], [4.572, 2.184, 7.805], [4.89, 6.535, 11.692], [8.938, 7.068, 8.462], [7.246, 3.088, 6.112], [4.482, 1.883, 6.216], [7.182, 4.684, 6.394], [7.629, 3.511, 11.75], [4.81, 0.25, 9.48], [0.291, 10.341, 7.875], [3.583, 8.041, 5.759], [9.866, 8.601, 6.169], [5.073, 6.066, 6.323], [10.054, 2.414, 5.813], [10.28, 4.212, 11.536], [2.497, 5.048, 12.022], [4.556, 1.841, 9.356], [3.075, 2.129, 10.044], [5.875, 2.416, 5.532], [7.478, 7.368, 6.36], [3.532, 6.531, 6.363], [8.811, 2.454, 8.443], [5.511, 7.95, 11.128], [6.568, 6.095, 6.897], [8.812, 3.718, 9.394], [2.411, 10.119, 10.324], [1.596, 0.51, 13.58], [2.935, 6.519, 7.883], [3.648, 4.976, 9.768], [10.207, 0.818, 5.475], [3.209, 9.513, 6.346], [4.95, 4.02, 12.001], [0.214, 6.691, 14.033], [0.498, 1.295, 10.908], [2.544, 1.208, 12.464], [8.897, 1.118, 9.319], [2.65, 5.409, 5.549], [6.499, 6.269, 8.518], [5.782, 2.624, 10.042], [4.184, 0.282, 5.971], [2.167, 3.931, 6.09], [1.143, 5.668, 9.845], [8.343, 9.506, 7.988], [10.048, 2.59, 7.423], [7.71, 6.741, 9.515], [5.995, 1.564, 12.425], [9.527, 10.202, 8.885], [8.298, 5.799, 10.677], [0.786, 3.398, 5.387], [4.005, 5.176, 11.355], [2.132, 1.114, 10.9], [9.912, 9.507, 10.302], [4.328, 8.316, 10.09], [0.985, 5.329, 11.457], [2.064, 4.099, 7.724], [3.665, 9.607, 9.438], [2.508, 9.983, 14.45], [1.741, 9.798, 5.751], [8.778, 4.275, 10.898], [8.673, 8.107, 7.193], [3.147, 9.31, 7.949], [0.414, 6.476, 12.447], [5.868, 9.159, 12.189], [10.065, 0.066, 11.545], [3.262, 2.797, 5.685], [2.335, 5.307, 8.795], [6.95, 7.88, 10.37], [8.537, 0.305, 12.091], [6.1, 2.952, 11.603], [10.384, 5.482, 15.048], [0.245, 10.005, 6.285], [4.478, 2.918, 24.424], [0.367, 2.99, 20.694], [10.524, 5.216, 18.466], [2.037, 2.917, 24.485], [1.93, 2.633, 19.297], [3.186, 4.666, 24.059], [9.686, 8.166, 22.47], [6.762, 6.434, 18.95], [0.598, 6.416, 22.96], [9.727, 9.922, 24.42], [5.726, 6.446, 20.814], [6.031, 2.628, 16.911], [0.517, 6.049, 20.852], [10.744, 10.006, 20.846], [3.947, 4.319, 16.272], [9.726, 2.921, 24.423], [7.285, 2.919, 24.477], [3.185, 1.166, 24.058], [6.966, 1.169, 22.659], [3.767, 8.504, 16.028], [8.432, 4.668, 24.052], [0.409, 1.339, 16.478], [2.037, 9.915, 24.483], [0.599, 2.918, 22.954], [9.689, 1.175, 22.467], [9.298, 5.193, 16.7], [1.192, 9.784, 19.022], [5.159, 7.5, 18.53], [4.419, 0.411, 17.182], [7.324, 8.489, 19.339], [3.185, 8.165, 24.06], [2.58, 8.356, 19.405], [9.529, 1.3, 20.339], [5.848, 6.419, 22.95], [6.962, 4.669, 22.66], [8.433, 8.168, 24.052], [10.693, 7.91, 19.204], [4.15, 4.551, 20.373], [4.438, 1.169, 22.473], [7.773, 4.281, 15.629], [7.286, 6.419, 24.476], [4.479, 9.921, 24.43], [9.128, 8.455, 20.393], [4.437, 8.172, 22.473], [4.413, 8.017, 20.262], [8.435, 1.169, 24.05], [1.714, 1.168, 22.669], [0.601, 9.916, 22.954], [8.32, 2.94, 20.3], [9.458, 4.727, 20.166], [3.14, 6.362, 20.644], [5.848, 2.918, 22.951], [3.765, 1.751, 15.177], [10.616, 8.116, 16.452], [9.555, 7.793, 14.23], [1.712, 4.669, 22.673], [2.038, 6.416, 24.491], [4.481, 6.419, 24.427], [5.1, 9.836, 20.832], [7.286, 9.919, 24.478], [0.378, 1.322, 18.702], [5.588, 4.741, 18.923], [9.683, 4.674, 22.468], [4.434, 4.672, 22.47], [9.727, 6.418, 24.432], [1.725, 9.923, 16.993], [1.714, 8.163, 22.671], [4.421, 1.19, 20.384], [5.847, 9.919, 22.954], [6.684, 3.007, 18.982], [5.668, 2.926, 20.804], [6.964, 8.169, 22.661], [7.669, 9.296, 14.343], [1.686, 7.313, 14.552], [8.135, 1.559, 17.993], [8.023, 4.628, 18.429], [9.719, 2.946, 16.488], [8.096, 10.394, 20.615], [1.636, 6.453, 19.378], [0.46, 10.101, 12.821], [7.196, 9.588, 16.973], [8.303, 7.0, 16.825], [7.806, 2.497, 16.018], [0.95, 1.544, 14.614], [2.145, 2.4, 17.186], [4.019, 2.695, 16.735], [1.896, 8.066, 16.207], [9.568, 10.404, 15.99], [5.462, 10.322, 14.577], [8.775, 8.691, 15.751], [2.637, 0.615, 19.66], [4.056, 10.29, 15.581], [2.45, 4.633, 19.113], [2.136, 6.747, 17.347], [7.592, 1.527, 14.534], [6.116, 0.886, 19.134], [6.928, 10.506, 13.082], [3.111, 2.859, 20.921], [7.505, 10.254, 18.587], [9.374, 9.883, 18.653], [8.432, 6.47, 20.307], [4.171, 2.626, 18.691]]}, "run_times": ["melt and quench of 2 cells with the learned potential PET-MAD, 64 runs (174 atoms): 2,181 to 5,642 s each on 4 vCPUs (AMD EPYC, Intel Xeon).", "r²SCAN relaxation, 128 runs (174 atoms): 111 to 949 s each on 16 vCPUs (AMD EPYC, Intel Xeon).", "HSE06 single point, 4 runs (174 atoms): 442 to 530 s each on 16 vCPUs (AMD EPYC)."]}